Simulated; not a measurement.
{"formula": "Y6RuO12", "space_group": "R-3", "property": "magnetic ground state among collinear orders", "method": {"name": "r²SCAN", "program": "dft", "known_error": "On insulators without a U in our tests, it told rightly whether a magnet has a net moment or is an antiferromagnet in 124 of 135, missed measured ordered moments by 0.4 μB on average, and gave an order to 9 of 22 that really have none."}, "notes": ["The moments are spins alone, and a site's is that within a sphere whose radius is about 0.4 of its atom's shortest bond. That holds only a third to three quarters of a 4d or 5d ion's spin.", "A label such as O2 counts that element's sites, in the structure's order."], "caution": "Some of these results are doubtful; see the notes after them.", "values": {"magnetic_order": "ferromagnetic", "kind_of_order_is_decided_in_this_method": false, "net_moment_μB_per_formula_unit": 2.0, "magnetisation_T": 0.091, "site_moments_μB": {"Ru": 1.1, "O2": [0.11, 0.05]}, "list_of_orders_from_another_structure_or_filling": [{"order": "parallel spins", "energy_meV_per_magnetic_atom": 0}, {"order": "spins opposed in none of the Ru–Ru pairs at 6.40 Å and all at 6.46 Å", "energy_meV_per_magnetic_atom": 0.8}, {"order": "spins opposed in half of the Ru–Ru pairs at 6.40 Å and none at 6.46 Å", "energy_meV_per_magnetic_atom": 1.7}, {"order": "spins opposed in all of the Ru–Ru pairs at 6.40 Å and all at 6.46 Å", "energy_meV_per_magnetic_atom": 3.0}]}, "structure": {"cell": {"a": 9.736, "c": 9.324}, "sites": [["Y", "18f", 0.0433, 0.2555, 0.6446], ["Ru", "3a", 0, 0, 0], ["O", "18f", 0.0328, 0.2241, 0.401], ["O", "18f", 0.0406, 0.1848, 0.889]], "relaxed_in": "r²SCAN", "starting_structure": "a calculated one from the Alexandria database"}, "ground_state": {"method": "r²SCAN", "program": "dft", "energy_above_hull_meV_per_atom": 14}, "notes_on_the_results": {"notes": ["By their coarse meshes of k-points, the list's energies can be several meV off.", "The runs in the list of orders had another structure, spin state or filling of the orbitals than the ground state, so their energies don't measure the coupling of its spins.", "The magnetic order is undecided, since the lowest states are too close to rank with confidence. One of them has opposed spins and no net moment, and the values are for another.", "This is the lowest state found from 13 collinear starts. The list's distances and energies, per Ru, are from rougher runs with fewer k-points, on one structure close to the final one. With the two compared states relaxed and with the full k-points, the best other state lies 0.7 meV per Ru higher.", "Parallel spins gain 25 meV per Ru on leaving the crystal's symmetry, under which the electrons share a degenerate level's orbitals equally. That comes from filling some of those orbitals rather than others, together with the distortion, and mostly from the filling if the atoms hardly move.", "A distortion to a lower symmetry strains the crystal by up to 0.7% and shifts atoms by up to 0.04 Å, which is averaged out in the structure that is given. Before that averaging, Ru has 6 O (2 at 1.91, 2 at 1.92 and 2 at 1.98 Å).", "Without a U, the gap in r²SCAN of a compound with moments on an open d shell can be several times too narrow.", "The ground state leaves out spin–orbit coupling, which is strong on Ru, and can change or remove the moments, and with them the order and any gap."]}}